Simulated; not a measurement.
{"title": "A matched pair for the selective deposition of SiGe or Ge: GeH₄, with no inhibitor, on H-terminated Si(110) and on SiO₂", "precursor": "GeH₄ [germane]", "series": ["Selective deposition: GeH₄ [germane], with no inhibitor, on two surfaces. The first is each member in turn, and the second is amorphous SiO₂ with 4.1 OH per nm²", "Selective deposition: each precursor, with no inhibitor, on two surfaces. The first is Si(110), with one H on each top Si atom, and the second is amorphous SiO₂ with 4.1 OH per nm²"], "method": "Plane-wave PAW DFT, on periodic slabs. Learned potentials quenched any glass and proposed the poses and paths, and r²SCAN+rVV10 refined the lowest, so it gives the structures, bond lengths and charges. The other functionals' energies are single points on those structures, with hybrids only where the slab has a gap. A lower pose or path may exist, and only a few sorts of first reaction were searched.", "known_errors": "Such calculations failed our test of whether they predict a measured selectivity. A kinetic rule, which we fixed beforehand, turned their energies into a call of growth on one surface, on the other, or with no selectivity. It was right for 22 of 50 published cases (44%), where always saying “no selectivity” is right for 25. Of the 25 selective cases it got 6 and had 3 backwards, and it called 9 of the other 25 selective. Where all the functionals agreed it was right for 19 of 38. On 24 further cases it got 11, as does that same guess. This tests the slabs, the energies and that rule together, and says nothing of any one energy's accuracy. The simpler comparisons of rates that are given here weren't tested themselves, and neither they nor the methods' agreement should be read as a forecast of whether or where a film grows. Each surface is one small, ideal patch, which is taken to stay as it is. A rate is that of the most reactive site that was found, however scarce, so a face with few such sites can seem as reactive as one with many. Steps, grain boundaries, dirt, later reactions, the precursor's decomposition in the gas and the growth of nuclei are left out, so a ratio of first steps' rates isn't a film's selectivity. This method's transition states missed our check against measurements: r²SCAN+rVV10 put 18 of 19, mostly of small molecules on silicon and metals, lower against the gas than experiments do, and was off by 0.38 eV on average (76% of their mean size, or 3.7 decades in a rate at 250 °C), and rev-vdW-DF2 by 0.30 eV (59%). A second check judged r²SCAN+rVV10's mean errors by pass marks that we fixed beforehand. Its measurements are mostly of small molecules, and its desorptions mostly of weakly bound ones, near 200 K. The 55 free-energy barriers to desorption from metals were 22% off, mostly too high, which passes, but is no better than guessing one value for all (rev-vdW-DF2 was 30% off, mostly too low, and misses). Without Au and Ag r²SCAN+rVV10's error is 32%, which would miss. The 31 on bare oxides and graphite were 18% off, which passes (rev-vdW-DF2 was 29% off, and misses). The 20 prefactors of desorption were 1.5 decades off, mostly too high, which only just passes, but is no better than guessing one value for all. The 16 free-energy barriers to a first reaction on metals were 26% off, mostly too low, which misses (rev-vdW-DF2 was 26% off, mostly too low, and misses). The 14 free-energy barriers to a layer's decomposition on metals were 51% off, mostly too high, which misses, and is no better than guessing one value for all (rev-vdW-DF2 was 50% off, and misses). The worst was four times too high, in a perfect layer that left its fragments no free site, and 3 more layers gave no value. The 10 chances that a precursor reacts at a collision were 4.2 decades off, too high in 8, which misses, and is no better than guessing one value for all (rev-vdW-DF2 was 4.0 decades off, too high in 8, and misses). About half of those references are our estimates from the dose that saturates a face, whereas the calculation is for its best site. The 12 chances that H₂ or CH₄ reacts at a collision with a metal were 1.6 decades off, too high in 12, which passes (rev-vdW-DF2 was 1.0 decades off, too high in 10, and passes). The 43 full layers' densities were 27% off, which misses. On metals the outcome was right for 42 of 43 molecules that react on heating, and 18 of 27 that leave whole, which misses. Another 5 of its slowest cases hadn't ended. No rate was checked for a precursor of Mo, Ru or Hf, on a native oxide, or for any precursor on a layer. The SiO₂ slab isn't in its lowest form. The values here count from the slab as it was prepared, unless they say otherwise.", "definitions": "Energies are electronic ones, in eV, with no zero-point term. A binding energy, a top and a reaction energy count from the surface and the molecule apart, and are negative where they lie lower. A reaction's top is its highest saddle, or what stands in for one, and its products may lie higher still. Its barrier is that top above the whole molecule's bound state, as it's given. No barrier was searched between that state and the gas or a path's start, so the desorption barrier is taken as the binding's size. A reaction's values are those of the site where its path was followed, and its product may lie lower at another. A table of the fastest reaction's rates takes each method's own fastest at each temperature. A star marks what is bound to the surface, and ·H a molecule or ligand that has taken up a hydrogen.", "rates": {"about": "Rates are by transition-state theory, from each named method's energies on r²SCAN+rVV10's structures, with a value for each temperature. The spread is the range of the methods' logarithms. rev-vdW-DF2 and optB88-vdW are close kin, so their agreement shows little. Gases are ideal, with their translation, rigid rotation, symmetry number and spin. Calculated vibrations are r²SCAN+rVV10's harmonic ones, of the whole molecule and of the surface's light atoms that it engages. A small imaginary one counts as real, and any under 50 cm⁻¹ is raised to that. Estimated vibrations come from a rule of ours, which turns a gas's rigid motions into soft vibrations and is fitted to calculated ones, so their prefactors are only typical ones. On 919 calculated states, most of them outside that fit, it misses the free energy's thermal part by 12% on average (about 13-fold in a rate at 280 °C), and by far more with bulky ligands, so it's shifted to match a like calculated state where there is one. Every site is taken to cover 0.2 nm², to match the calculated one, to ignore its neighbours and to trap each molecule that strikes it while it's empty. Desorption follows from that by detailed balance. “At once” marks a constant over kT/h, about 10¹³ s⁻¹, where this theory fails and no spread is given. A reaction's rate is how fast an unreacted site is converted for good, if that were its only reaction. A product can fall back until its by-product leaves, or until a further step uses it up, which is assumed to take a second. Only the time that a site spends unreacted is counted, so a rate can exceed that step's. The rate includes the wait for a molecule, so it can't exceed the collisions, and methods that all reach that limit may still differ on the barrier. Tunnelling, other conformers and a weakly bound molecule's free gliding are left out, so the spread isn't the whole error. These are single steps on an ideal face, and not rates of growth.", "celsius": [400, 500, 600], "pressures_Pa": {"precursor": 10}}, "surfaces": {"H-terminated Si(110)": {"is": "Si(110), with one H on each top Si atom", "slab's_band_edges_from_the_vacuum_eV": {"r²SCAN+rVV10": {"highest_filled": -5.3, "lowest_empty": -3.23}, "HSE06-D3(BJ)": {"highest_filled": -5.52, "lowest_empty": -3.02}}}, "SiO₂": {"is": "amorphous SiO₂ with 4.1 OH per nm²", "note": "This is one patch of 1.5 nm² of one glass, whose sites differ from each other and from other patches'. It has strained small rings, and hollows about 5 Å deep.", "its_form_here": "These are the values of another form of the surface, 0.02 eV below the prepared one in r²SCAN+rVV10, to which it relaxed once a molecule was taken off.", "slab's_band_edges_from_the_vacuum_eV": {"r²SCAN+rVV10": {"highest_filled": -7.92, "lowest_empty": -1.73}, "HSE06-D3(BJ)": {"highest_filled": -8.86, "lowest_empty": -1.55}}}}, "precursor_on_the_clean_surfaces": {"H-terminated Si(110)": {"cell": "1.25 nm², 84 atoms before the gas, 2×2 k-points and 510 eV", "whole_molecule": {"held_by": "no bond or hydrogen bond, going by distances", "shortest_distances_Å": {"its Ge to the face's H": 3.09}, "binding_energy_eV": {"r²SCAN+rVV10": -0.15, "rev-vdW-DF2": -0.15, "optB88-vdW": -0.21, "HSE06-D3(BJ)": -0.22, "ωB97M-V": -0.2, "spread": "0.07 eV (47%)"}, "vibrations": "calculated", "desorption": {"log10_rate_constant_per_second": {"r²SCAN+rVV10": ["at once", "at once", "at once"], "rev-vdW-DF2": ["at once", "at once", 13.2], "optB88-vdW": [12.8, 12.9, 12.9], "HSE06-D3(BJ)": [12.8, 12.8, 12.9], "ωB97M-V": [12.9, 13.0, 13.0]}}}, "fastest_reaction_by_r²SCAN+rVV10_at_500_C": {"equation": "Si–H* + GeH₄ → Si–GeH₃* + H₂", "doubts": ["Some of these results are doubtful; see the notes after them."], "sort": "exchange of its H with the face's Si–H", "lengths_at_its_top_Å": {"Si–H, parting": 1.94, "Ge–H, parting": 1.91, "H–H, forming": 0.87, "Ge–Si, forming": 3.18}, "barrier_eV": {"r²SCAN+rVV10": 2.42, "rev-vdW-DF2": 2.2, "optB88-vdW": 2.26, "HSE06-D3(BJ)": 2.42, "ωB97M-V": 2.85, "spread": "0.65 eV (27%)"}, "top_eV": {"r²SCAN+rVV10": 2.27, "rev-vdW-DF2": 2.05, "optB88-vdW": 2.04, "HSE06-D3(BJ)": 2.21, "ωB97M-V": 2.66, "spread": "0.62 eV (27%)"}, "reaction_energy_with_the_by_product_in_the_gas_eV": {"r²SCAN+rVV10": -0.21, "rev-vdW-DF2": -0.24, "optB88-vdW": -0.28, "HSE06-D3(BJ)": -0.33, "ωB97M-V": -0.17, "spread": "0.16 eV (76%)"}, "vibrations": "calculated", "log10_prefactor_per_second_at_500_C": 11.9, "notes_on_the_results": {"doubts": ["Its path stops while the new Ge–Si bond is still long, and the product that is given is the finished one. No barrier between the two was searched for, so the rate is an upper limit."]}}, "log10_rate_of_the_fastest_reaction_per_site_per_second": {"r²SCAN+rVV10": [-14.5, -12.3, -10.6], "rev-vdW-DF2": [-12.9, -10.9, -9.3], "optB88-vdW": [-12.8, -10.8, -9.3], "HSE06-D3(BJ)": [-14.0, -11.9, -10.2], "ωB97M-V": [-17.4, -14.8, -12.8], "spread": [4.6, 4.0, 3.5]}, "other_reactions": [{"equation": "GeH₄ → GeH₃* + H*, opening one of the face's Si–Si bonds", "r²SCAN+rVV10": {"top_eV": 2.36, "reaction_energy_eV": 0.76}, "notes_on_the_results": {"doubts": ["At 500 °C its product mostly falls back."]}}]}, "SiO₂": {"cell": "1.45 nm², 101 atoms before the gas, 1×1 k-points and 540 eV", "whole_molecule": {"held_by": "no bond or hydrogen bond, going by distances", "shortest_distances_Å": {"its Ge to the face's O": 3.25}, "bader_charge_of_the_bound_molecule_e": 0.02, "binding_energy_eV": {"r²SCAN+rVV10": -0.32, "rev-vdW-DF2": -0.29, "optB88-vdW": -0.42, "HSE06-D3(BJ)": -0.41, "ωB97M-V": -0.36, "spread": "0.13 eV (41%)"}, "vibrations": "calculated", "desorption": {"log10_prefactor_per_second_at_500_C": 13.8, "log10_rate_constant_per_second": {"r²SCAN+rVV10": [12.7, 12.8, 12.9], "rev-vdW-DF2": [12.9, 13.0, 13.1], "optB88-vdW": [11.9, 12.1, 12.3], "HSE06-D3(BJ)": [12.0, 12.2, 12.4], "ωB97M-V": [12.3, 12.5, 12.7], "spread": [1.0, 0.9, 0.8]}}}, "fastest_reaction_by_r²SCAN+rVV10_at_500_C": {"equation": "O–H* + GeH₄ → O–GeH₃* + H₂", "sort": "exchange of its H with the face's O–H", "lengths_at_its_top_Å": {"O–H, parting": 1.84, "Ge–H, parting": 2.18, "H–H, forming": 0.78, "Ge–O, forming": 2.75}, "barrier_eV": {"r²SCAN+rVV10": 1.7, "rev-vdW-DF2": 1.58, "optB88-vdW": 1.61, "HSE06-D3(BJ)": 1.82, "ωB97M-V": 1.8, "spread": "0.24 eV (14%)"}, "top_eV": {"r²SCAN+rVV10": 1.38, "rev-vdW-DF2": 1.29, "optB88-vdW": 1.19, "HSE06-D3(BJ)": 1.41, "ωB97M-V": 1.44, "spread": "0.25 eV (18%)"}, "reaction_energy_with_the_by_product_in_the_gas_eV": {"r²SCAN+rVV10": -0.23, "rev-vdW-DF2": -0.19, "optB88-vdW": -0.32, "HSE06-D3(BJ)": -0.18, "ωB97M-V": -0.24, "spread": "0.14 eV (61%)"}, "desorption_barrier_of_the_by_product_eV": {"r²SCAN+rVV10": 0.06, "rev-vdW-DF2": 0.05, "optB88-vdW": 0.08, "HSE06-D3(BJ)": 0.07, "ωB97M-V": 0.07, "spread": "0.03 eV"}, "vibrations": "calculated", "log10_prefactor_per_second_at_500_C": 11.3}, "log10_rate_of_the_fastest_reaction_per_site_per_second": {"r²SCAN+rVV10": [-9.4, -8.0, -6.9], "rev-vdW-DF2": [-8.7, -7.4, -6.3], "optB88-vdW": [-7.9, -6.7, -5.7], "HSE06-D3(BJ)": [-9.6, -8.2, -7.0], "ωB97M-V": [-9.8, -8.3, -7.2], "spread": [1.9, 1.6, 1.5]}, "other_reactions": [{"equation": "GeH₄ → GeH₃* + H*, with the H going to the face's O, opening one of the face's Si–O bonds", "r²SCAN+rVV10": {"top_eV": 2.11, "reaction_energy_eV": 0.47}, "notes_on_the_results": {"doubts": ["At 500 °C its product mostly falls back."]}}]}}, "comparison": {"about": "These are calculated steps on ideal slabs, and no forecast of whether or where a film grows, even where the methods agree. A rule that we built on such steps called 22 of 50 published cases of selective deposition rightly (44%), where always saying “no selectivity” gets 25. What follows comes from the same states as the rates above. The precursor's uptake is how often an empty site gains it for at least a second. Where the bound molecule stays that long, every collision is assumed to count, less any that a calculated saddle before that state turns back. Otherwise it's the collisions times the chance of its likeliest reaction that leaves its central atom there. It has a range where a product can fall back or carry that atom off, or where the whole molecule, if it ignored its neighbours, would fill most sites but leaves within a second, as the further step that uses that state up takes a second or no time. Where r²SCAN+rVV10 has a by-product leave within that second, its calculated exit is the further step, and gives no range.", "log10_of_the_precursor's_uptake_on_H-terminated Si(110)_over_that_on_SiO₂": {"r²SCAN+rVV10": [-5.1, -4.3, -3.7], "rev-vdW-DF2": [-4.2, -3.5, -3.0], "optB88-vdW": [-4.9, -4.1, -3.5], "HSE06-D3(BJ)": [-4.5, -3.7, -3.2], "ωB97M-V": [-7.6, -6.5, -5.6], "spread": [3.4, 3.0, 2.6]}, "at_500_C": "By r²SCAN+rVV10, on H-terminated Si(110) the precursor is taken up by reacting (Si–H* + GeH₄ → Si–GeH₃* + H₂), at under 10^-10 s⁻¹. On H-terminated Si(110) part of that reaction's way has no calculated top, so the rate may be too high. On H-terminated Si(110) every H is taken to stay, but some may leave as H₂ at this temperature, and the uptake at the freed atoms, which is left out, could be far faster and so overturn any lead of the other face's. On SiO₂ the precursor is taken up by reacting (O–H* + GeH₄ → O–GeH₃* + H₂), at about 10^-8 s⁻¹. Its calculated uptake is at least tenfold faster on SiO₂ by all 5 methods. It's under 10^-4 s⁻¹ on both by all 5 methods."}, "run_times": {"about": "Measured hours of all the calculations that this pair draws on, most of which other records share. A card is a GPU.", "programs": ["dft", "dft", "PET-MAD-S 1.6.0", "simple-dftd3 1.7"], "r²SCAN+rVV10": {"core_hours": 103.74}, "rev-vdW-DF2": {"core_hours": 8.1}, "optB88-vdW": {"core_hours": 7.45}, "HSE06-D3(BJ)": {"core_hours": 28.84}, "ωB97M-V": {"core_hours": 155.65, "card_hours": 0.01}, "searches, and other runs": {"core_hours": 70.44, "card_hours": 0.08}}}